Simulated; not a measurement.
{"series": "on α-cristobalite SiO₂(101) with 4.9 single silanols per nm²: first BEt₃ binds at O–H and loses Et as C₂H₆; and in this step HY replaces the grafted group's Et with Y, releasing C₂H₆", "what_changes": "the molecule HY", "about": "These values are gathered from the members' own records, and the series may have further members that aren't given here. A pair of members is compared in the methods that have both. The methods disagree on it if two put it in opposite orders, each by more than any stated margin, and it's otherwise too close to tell if one is within that margin. Signs are counted likewise. A percentage is null where the mean size is within the margin. Agreement between methods doesn't show that they're right.", "quantities": [{"quantity": "the barrier from the lowest earlier minimum on the surface to the saddle, in eV", "methods_and_checks": ["Plane-wave PAW DFT on slabs in VASP 6.6.1, with no zero-point terms. A learned potential proposed the structures, r²SCAN+rVV10 converged them, and any other method is a single point on those. This sort of step missed our check against measurements. Against 4 measured apparent activation energies, of silanes with silica's OH and of water with Al–CH₃, with zero-point terms added, r²SCAN+rVV10 was off by 0.27 eV on average (31% of their mean size), and too low in 2. On the same structures the error was 0.26 eV (30%) in HSE06-D3(BJ), 0.28 eV (33%) in rev-vdW-DF2, 0.48 eV (56%) in RPBE. Of 5 differences over 0.3 eV between those cases, r²SCAN+rVV10 had the right sign in 3, and was off by 0.45 eV (55%) on average. One reference was measured in supercritical CO₂, and one is our slope through two measured rates. No barrier of a metal precursor, or on a nitride, was checked. As a rough test of energies, one molecule's ligand exchanges in r²SCAN+rVV10 released this share of a whole cycle's measured heat, which includes the film's condensation: 72% for Al₂O₃. These checks, and any counts of repeated searches, are from calculations in our DFT code, another code. On our DFT code's structures for 81 cases, VASP's barriers and energies differed from that code's by a mean 0.016 eV in r²SCAN+rVV10 (1.4% of their mean size), by 0.009 eV or less in HSE06-D3(BJ) and RPBE (under 1%), and by 0.031 eV in rev-vdW-DF2 (3%). In the 38 quickest of 64 cases that were repeated whole, r²SCAN+rVV10's values differed by a median 0.013 eV (1%). But three of those searches ended with another path or site, and had values up to fourfold, or 1.5 eV, apart. RPBE has no dispersion term, so can put a state that dispersion binds, as it does a large adsorbed molecule, far too high. The methods' agreement is therefore also counted without it. A value “on a cluster” is a hybrid's on the slab, corrected to the named method on a cluster that is cut from it, and so isn't independent of that hybrid's."], "members": [{"member": "H₂O", "r²SCAN+rVV10": 1.35, "CCSD(T) on a cluster": 1.5, "HSE06-D3(BJ)": 1.36, "rev-vdW-DF2": 1.28, "RPBE": 1.25, "ωB97M-V on a cluster": 1.46}, {"member": "NH₃", "r²SCAN+rVV10": 1.47, "CCSD(T) on a cluster": 1.77, "HSE06-D3(BJ)": 1.53, "rev-vdW-DF2": 1.41, "RPBE": 1.54, "ωB97M-V on a cluster": 1.65}], "agreement": {"margin": 0.03, "all methods but CCSD(T) on a cluster and RPBE and ωB97M-V on a cluster": {"on_each_member's_sign": {"agree": 2, "disagree": 0}, "on_each_pair's_order": {"agree": 1, "disagree": 0}}, "all methods": {"on_each_member's_sign": {"agree": 2, "disagree": 0}, "on_each_pair's_order": {"agree": 1, "disagree": 0}}, "HSE06-D3(BJ) against r²SCAN+rVV10": {"on_each_member's_sign": {"agree": 2, "disagree": 0}, "on_each_pair's_order": {"agree": 1, "disagree": 0}, "mean_difference": 0.035, "mean_absolute_difference_as_percent_of_the_mean_size": 2.5, "mean_absolute_difference_in_changes_between_members_as_percent_of_their_mean_size": 41.7}, "rev-vdW-DF2 against r²SCAN+rVV10": {"on_each_member's_sign": {"agree": 2, "disagree": 0}, "on_each_pair's_order": {"agree": 1, "disagree": 0}, "mean_difference": -0.065, "mean_absolute_difference_as_percent_of_the_mean_size": 4.6, "mean_absolute_difference_in_changes_between_members_as_percent_of_their_mean_size": 8.3}, "CCSD(T) on a cluster against r²SCAN+rVV10": {"on_each_member's_sign": {"agree": 2, "disagree": 0}, "on_each_pair's_order": {"agree": 1, "disagree": 0}, "mean_difference": 0.225, "mean_absolute_difference_as_percent_of_the_mean_size": 16.0, "mean_absolute_difference_in_changes_between_members_as_percent_of_their_mean_size": 125.0}, "RPBE against r²SCAN+rVV10": {"on_each_member's_sign": {"agree": 2, "disagree": 0}, "on_each_pair's_order": {"agree": 1, "disagree": 0}, "mean_difference": -0.015, "mean_absolute_difference_as_percent_of_the_mean_size": 6.0, "mean_absolute_difference_in_changes_between_members_as_percent_of_their_mean_size": 141.7}, "ωB97M-V on a cluster against r²SCAN+rVV10": {"on_each_member's_sign": {"agree": 2, "disagree": 0}, "on_each_pair's_order": {"agree": 1, "disagree": 0}, "mean_difference": 0.145, "mean_absolute_difference_as_percent_of_the_mean_size": 10.3, "mean_absolute_difference_in_changes_between_members_as_percent_of_their_mean_size": 58.3}}}, {"quantity": "the largest rise on the whole way from the reactants to the products, any desorption included, in eV", "methods_and_checks": ["Plane-wave PAW DFT on slabs in VASP 6.6.1, with no zero-point terms. A learned potential proposed the structures, r²SCAN+rVV10 converged them, and any other method is a single point on those. This sort of step missed our check against measurements. Against 4 measured apparent activation energies, of silanes with silica's OH and of water with Al–CH₃, with zero-point terms added, r²SCAN+rVV10 was off by 0.27 eV on average (31% of their mean size), and too low in 2. On the same structures the error was 0.26 eV (30%) in HSE06-D3(BJ), 0.28 eV (33%) in rev-vdW-DF2, 0.48 eV (56%) in RPBE. Of 5 differences over 0.3 eV between those cases, r²SCAN+rVV10 had the right sign in 3, and was off by 0.45 eV (55%) on average. One reference was measured in supercritical CO₂, and one is our slope through two measured rates. No barrier of a metal precursor, or on a nitride, was checked. As a rough test of energies, one molecule's ligand exchanges in r²SCAN+rVV10 released this share of a whole cycle's measured heat, which includes the film's condensation: 72% for Al₂O₃. These checks, and any counts of repeated searches, are from calculations in our DFT code, another code. On our DFT code's structures for 81 cases, VASP's barriers and energies differed from that code's by a mean 0.016 eV in r²SCAN+rVV10 (1.4% of their mean size), by 0.009 eV or less in HSE06-D3(BJ) and RPBE (under 1%), and by 0.031 eV in rev-vdW-DF2 (3%). In the 38 quickest of 64 cases that were repeated whole, r²SCAN+rVV10's values differed by a median 0.013 eV (1%). But three of those searches ended with another path or site, and had values up to fourfold, or 1.5 eV, apart. RPBE has no dispersion term, so can put a state that dispersion binds, as it does a large adsorbed molecule, far too high. The methods' agreement is therefore also counted without it. A value “on a cluster” is a hybrid's on the slab, corrected to the named method on a cluster that is cut from it, and so isn't independent of that hybrid's."], "members": [{"member": "H₂O", "r²SCAN+rVV10": 1.35, "CCSD(T) on a cluster": 1.5, "HSE06-D3(BJ)": 1.36, "rev-vdW-DF2": 1.28, "RPBE": 1.25, "ωB97M-V on a cluster": 1.46}, {"member": "NH₃", "r²SCAN+rVV10": 1.47, "CCSD(T) on a cluster": 1.77, "HSE06-D3(BJ)": 1.53, "rev-vdW-DF2": 1.41, "RPBE": 1.54, "ωB97M-V on a cluster": 1.65}], "agreement": {"margin": 0.03, "all methods but CCSD(T) on a cluster and RPBE and ωB97M-V on a cluster": {"on_each_member's_sign": {"agree": 2, "disagree": 0}, "on_each_pair's_order": {"agree": 1, "disagree": 0}}, "all methods": {"on_each_member's_sign": {"agree": 2, "disagree": 0}, "on_each_pair's_order": {"agree": 1, "disagree": 0}}, "HSE06-D3(BJ) against r²SCAN+rVV10": {"on_each_member's_sign": {"agree": 2, "disagree": 0}, "on_each_pair's_order": {"agree": 1, "disagree": 0}, "mean_difference": 0.035, "mean_absolute_difference_as_percent_of_the_mean_size": 2.5, "mean_absolute_difference_in_changes_between_members_as_percent_of_their_mean_size": 41.7}, "rev-vdW-DF2 against r²SCAN+rVV10": {"on_each_member's_sign": {"agree": 2, "disagree": 0}, "on_each_pair's_order": {"agree": 1, "disagree": 0}, "mean_difference": -0.065, "mean_absolute_difference_as_percent_of_the_mean_size": 4.6, "mean_absolute_difference_in_changes_between_members_as_percent_of_their_mean_size": 8.3}, "CCSD(T) on a cluster against r²SCAN+rVV10": {"on_each_member's_sign": {"agree": 2, "disagree": 0}, "on_each_pair's_order": {"agree": 1, "disagree": 0}, "mean_difference": 0.225, "mean_absolute_difference_as_percent_of_the_mean_size": 16.0, "mean_absolute_difference_in_changes_between_members_as_percent_of_their_mean_size": 125.0}, "RPBE against r²SCAN+rVV10": {"on_each_member's_sign": {"agree": 2, "disagree": 0}, "on_each_pair's_order": {"agree": 1, "disagree": 0}, "mean_difference": -0.015, "mean_absolute_difference_as_percent_of_the_mean_size": 6.0, "mean_absolute_difference_in_changes_between_members_as_percent_of_their_mean_size": 141.7}, "ωB97M-V on a cluster against r²SCAN+rVV10": {"on_each_member's_sign": {"agree": 2, "disagree": 0}, "on_each_pair's_order": {"agree": 1, "disagree": 0}, "mean_difference": 0.145, "mean_absolute_difference_as_percent_of_the_mean_size": 10.3, "mean_absolute_difference_in_changes_between_members_as_percent_of_their_mean_size": 58.3}}}, {"quantity": "the saddle's energy from the gas, in eV", "methods_and_checks": ["Plane-wave PAW DFT on slabs in VASP 6.6.1, with no zero-point terms. A learned potential proposed the structures, r²SCAN+rVV10 converged them, and any other method is a single point on those. This sort of step missed our check against measurements. Against 4 measured apparent activation energies, of silanes with silica's OH and of water with Al–CH₃, with zero-point terms added, r²SCAN+rVV10 was off by 0.27 eV on average (31% of their mean size), and too low in 2. On the same structures the error was 0.26 eV (30%) in HSE06-D3(BJ), 0.28 eV (33%) in rev-vdW-DF2, 0.48 eV (56%) in RPBE. Of 5 differences over 0.3 eV between those cases, r²SCAN+rVV10 had the right sign in 3, and was off by 0.45 eV (55%) on average. One reference was measured in supercritical CO₂, and one is our slope through two measured rates. No barrier of a metal precursor, or on a nitride, was checked. As a rough test of energies, one molecule's ligand exchanges in r²SCAN+rVV10 released this share of a whole cycle's measured heat, which includes the film's condensation: 72% for Al₂O₃. These checks, and any counts of repeated searches, are from calculations in our DFT code, another code. On our DFT code's structures for 81 cases, VASP's barriers and energies differed from that code's by a mean 0.016 eV in r²SCAN+rVV10 (1.4% of their mean size), by 0.009 eV or less in HSE06-D3(BJ) and RPBE (under 1%), and by 0.031 eV in rev-vdW-DF2 (3%). In the 38 quickest of 64 cases that were repeated whole, r²SCAN+rVV10's values differed by a median 0.013 eV (1%). But three of those searches ended with another path or site, and had values up to fourfold, or 1.5 eV, apart. RPBE has no dispersion term, so can put a state that dispersion binds, as it does a large adsorbed molecule, far too high. The methods' agreement is therefore also counted without it. A value “on a cluster” is a hybrid's on the slab, corrected to the named method on a cluster that is cut from it, and so isn't independent of that hybrid's."], "members": [{"member": "H₂O", "r²SCAN+rVV10": 0.71, "CCSD(T) on a cluster": 0.93, "HSE06-D3(BJ)": 0.78, "rev-vdW-DF2": 0.7, "RPBE": 1.04, "ωB97M-V on a cluster": 0.88}, {"member": "NH₃", "r²SCAN+rVV10": 0.58, "CCSD(T) on a cluster": 0.88, "HSE06-D3(BJ)": 0.64, "rev-vdW-DF2": 0.54, "RPBE": 1.18, "ωB97M-V on a cluster": 0.8}], "agreement": {"margin": 0.03, "all methods but CCSD(T) on a cluster and RPBE and ωB97M-V on a cluster": {"on_each_member's_sign": {"agree": 2, "disagree": 0}, "on_each_pair's_order": {"agree": 1, "disagree": 0}}, "all methods": {"on_each_member's_sign": {"agree": 2, "disagree": 0}, "on_each_pair's_order": {"agree": 0, "disagree": 1}}, "HSE06-D3(BJ) against r²SCAN+rVV10": {"on_each_member's_sign": {"agree": 2, "disagree": 0}, "on_each_pair's_order": {"agree": 1, "disagree": 0}, "mean_difference": 0.065, "mean_absolute_difference_as_percent_of_the_mean_size": 10.1, "mean_absolute_difference_in_changes_between_members_as_percent_of_their_mean_size": 7.7}, "rev-vdW-DF2 against r²SCAN+rVV10": {"on_each_member's_sign": {"agree": 2, "disagree": 0}, "on_each_pair's_order": {"agree": 1, "disagree": 0}, "mean_difference": -0.025, "mean_absolute_difference_as_percent_of_the_mean_size": 3.9, "mean_absolute_difference_in_changes_between_members_as_percent_of_their_mean_size": 23.1}, "CCSD(T) on a cluster against r²SCAN+rVV10": {"on_each_member's_sign": {"agree": 2, "disagree": 0}, "on_each_pair's_order": {"agree": 1, "disagree": 0}, "mean_difference": 0.26, "mean_absolute_difference_as_percent_of_the_mean_size": 40.3, "mean_absolute_difference_in_changes_between_members_as_percent_of_their_mean_size": 61.5}, "RPBE against r²SCAN+rVV10": {"on_each_member's_sign": {"agree": 2, "disagree": 0}, "on_each_pair's_order": {"agree": 0, "disagree": 1}, "mean_difference": 0.465, "mean_absolute_difference_as_percent_of_the_mean_size": 72.1, "mean_absolute_difference_in_changes_between_members_as_percent_of_their_mean_size": 207.7}, "ωB97M-V on a cluster against r²SCAN+rVV10": {"on_each_member's_sign": {"agree": 2, "disagree": 0}, "on_each_pair's_order": {"agree": 1, "disagree": 0}, "mean_difference": 0.195, "mean_absolute_difference_as_percent_of_the_mean_size": 30.2, "mean_absolute_difference_in_changes_between_members_as_percent_of_their_mean_size": 38.5}}}, {"quantity": "the adsorption energy, in eV", "methods_and_checks": ["Plane-wave PAW DFT on slabs in VASP 6.6.1, with no zero-point terms. A learned potential proposed the structures, r²SCAN+rVV10 converged them, and any other method is a single point on those. This sort of step missed our check against measurements. Against 4 measured apparent activation energies, of silanes with silica's OH and of water with Al–CH₃, with zero-point terms added, r²SCAN+rVV10 was off by 0.27 eV on average (31% of their mean size), and too low in 2. On the same structures the error was 0.26 eV (30%) in HSE06-D3(BJ), 0.28 eV (33%) in rev-vdW-DF2, 0.48 eV (56%) in RPBE. Of 5 differences over 0.3 eV between those cases, r²SCAN+rVV10 had the right sign in 3, and was off by 0.45 eV (55%) on average. One reference was measured in supercritical CO₂, and one is our slope through two measured rates. No barrier of a metal precursor, or on a nitride, was checked. As a rough test of energies, one molecule's ligand exchanges in r²SCAN+rVV10 released this share of a whole cycle's measured heat, which includes the film's condensation: 72% for Al₂O₃. These checks, and any counts of repeated searches, are from calculations in our DFT code, another code. On our DFT code's structures for 81 cases, VASP's barriers and energies differed from that code's by a mean 0.016 eV in r²SCAN+rVV10 (1.4% of their mean size), by 0.009 eV or less in HSE06-D3(BJ) and RPBE (under 1%), and by 0.031 eV in rev-vdW-DF2 (3%). In the 38 quickest of 64 cases that were repeated whole, r²SCAN+rVV10's values differed by a median 0.013 eV (1%). But three of those searches ended with another path or site, and had values up to fourfold, or 1.5 eV, apart. RPBE has no dispersion term, so can put a state that dispersion binds, as it does a large adsorbed molecule, far too high. The methods' agreement is therefore also counted without it. A value “on a cluster” is a hybrid's on the slab, corrected to the named method on a cluster that is cut from it, and so isn't independent of that hybrid's."], "members": [{"member": "H₂O", "r²SCAN+rVV10": -0.63, "CCSD(T) on a cluster": -0.57, "HSE06-D3(BJ)": -0.58, "rev-vdW-DF2": -0.57, "RPBE": -0.21, "ωB97M-V on a cluster": -0.58}, {"member": "NH₃", "r²SCAN+rVV10": -0.89, "CCSD(T) on a cluster": -0.89, "HSE06-D3(BJ)": -0.89, "rev-vdW-DF2": -0.87, "RPBE": -0.37, "ωB97M-V on a cluster": -0.85}], "agreement": {"margin": 0.03, "all methods but CCSD(T) on a cluster and RPBE and ωB97M-V on a cluster": {"on_each_member's_sign": {"agree": 2, "disagree": 0}, "on_each_pair's_order": {"agree": 1, "disagree": 0}}, "all methods": {"on_each_member's_sign": {"agree": 2, "disagree": 0}, "on_each_pair's_order": {"agree": 1, "disagree": 0}}, "HSE06-D3(BJ) against r²SCAN+rVV10": {"on_each_member's_sign": {"agree": 2, "disagree": 0}, "on_each_pair's_order": {"agree": 1, "disagree": 0}, "mean_difference": 0.025, "mean_absolute_difference_as_percent_of_the_mean_size": 3.3, "mean_absolute_difference_in_changes_between_members_as_percent_of_their_mean_size": 19.2}, "rev-vdW-DF2 against r²SCAN+rVV10": {"on_each_member's_sign": {"agree": 2, "disagree": 0}, "on_each_pair's_order": {"agree": 1, "disagree": 0}, "mean_difference": 0.04, "mean_absolute_difference_as_percent_of_the_mean_size": 5.3, "mean_absolute_difference_in_changes_between_members_as_percent_of_their_mean_size": 15.4}, "CCSD(T) on a cluster against r²SCAN+rVV10": {"on_each_member's_sign": {"agree": 2, "disagree": 0}, "on_each_pair's_order": {"agree": 1, "disagree": 0}, "mean_difference": 0.03, "mean_absolute_difference_as_percent_of_the_mean_size": 3.9, "mean_absolute_difference_in_changes_between_members_as_percent_of_their_mean_size": 23.1}, "RPBE against r²SCAN+rVV10": {"on_each_member's_sign": {"agree": 2, "disagree": 0}, "on_each_pair's_order": {"agree": 1, "disagree": 0}, "mean_difference": 0.47, "mean_absolute_difference_as_percent_of_the_mean_size": 61.8, "mean_absolute_difference_in_changes_between_members_as_percent_of_their_mean_size": 38.5}, "ωB97M-V on a cluster against r²SCAN+rVV10": {"on_each_member's_sign": {"agree": 2, "disagree": 0}, "on_each_pair's_order": {"agree": 1, "disagree": 0}, "mean_difference": 0.045, "mean_absolute_difference_as_percent_of_the_mean_size": 5.9, "mean_absolute_difference_in_changes_between_members_as_percent_of_their_mean_size": 3.8}}}, {"quantity": "the reaction energy, in eV", "methods_and_checks": ["Plane-wave PAW DFT on slabs in VASP 6.6.1, with no zero-point terms. A learned potential proposed the structures, r²SCAN+rVV10 converged them, and any other method is a single point on those. This sort of step missed our check against measurements. Against 4 measured apparent activation energies, of silanes with silica's OH and of water with Al–CH₃, with zero-point terms added, r²SCAN+rVV10 was off by 0.27 eV on average (31% of their mean size), and too low in 2. On the same structures the error was 0.26 eV (30%) in HSE06-D3(BJ), 0.28 eV (33%) in rev-vdW-DF2, 0.48 eV (56%) in RPBE. Of 5 differences over 0.3 eV between those cases, r²SCAN+rVV10 had the right sign in 3, and was off by 0.45 eV (55%) on average. One reference was measured in supercritical CO₂, and one is our slope through two measured rates. No barrier of a metal precursor, or on a nitride, was checked. As a rough test of energies, one molecule's ligand exchanges in r²SCAN+rVV10 released this share of a whole cycle's measured heat, which includes the film's condensation: 72% for Al₂O₃. These checks, and any counts of repeated searches, are from calculations in our DFT code, another code. On our DFT code's structures for 81 cases, VASP's barriers and energies differed from that code's by a mean 0.016 eV in r²SCAN+rVV10 (1.4% of their mean size), by 0.009 eV or less in HSE06-D3(BJ) and RPBE (under 1%), and by 0.031 eV in rev-vdW-DF2 (3%). In the 38 quickest of 64 cases that were repeated whole, r²SCAN+rVV10's values differed by a median 0.013 eV (1%). But three of those searches ended with another path or site, and had values up to fourfold, or 1.5 eV, apart. RPBE has no dispersion term, so can put a state that dispersion binds, as it does a large adsorbed molecule, far too high. The methods' agreement is therefore also counted without it. A value “on a cluster” is a hybrid's on the slab, corrected to the named method on a cluster that is cut from it, and so isn't independent of that hybrid's."], "members": [{"member": "H₂O", "r²SCAN+rVV10": -1.56, "HSE06-D3(BJ)": -1.46, "rev-vdW-DF2": -1.48, "RPBE": -1.62}, {"member": "NH₃", "r²SCAN+rVV10": -1.32, "HSE06-D3(BJ)": -1.3, "rev-vdW-DF2": -1.29, "RPBE": -1.35}], "agreement": {"margin": 0.03, "all methods but RPBE": {"on_each_member's_sign": {"agree": 2, "disagree": 0}, "on_each_pair's_order": {"agree": 1, "disagree": 0}}, "all methods": {"on_each_member's_sign": {"agree": 2, "disagree": 0}, "on_each_pair's_order": {"agree": 1, "disagree": 0}}, "HSE06-D3(BJ) against r²SCAN+rVV10": {"on_each_member's_sign": {"agree": 2, "disagree": 0}, "on_each_pair's_order": {"agree": 1, "disagree": 0}, "mean_difference": 0.06, "mean_absolute_difference_as_percent_of_the_mean_size": 4.2, "mean_absolute_difference_in_changes_between_members_as_percent_of_their_mean_size": 33.3}, "rev-vdW-DF2 against r²SCAN+rVV10": {"on_each_member's_sign": {"agree": 2, "disagree": 0}, "on_each_pair's_order": {"agree": 1, "disagree": 0}, "mean_difference": 0.055, "mean_absolute_difference_as_percent_of_the_mean_size": 3.8, "mean_absolute_difference_in_changes_between_members_as_percent_of_their_mean_size": 20.8}, "RPBE against r²SCAN+rVV10": {"on_each_member's_sign": {"agree": 2, "disagree": 0}, "on_each_pair's_order": {"agree": 1, "disagree": 0}, "mean_difference": -0.045, "mean_absolute_difference_as_percent_of_the_mean_size": 3.1, "mean_absolute_difference_in_changes_between_members_as_percent_of_their_mean_size": 12.5}}}]}